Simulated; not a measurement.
{"series": "CH2CH(CH)O* + O* → CHCH(CH)O* + OH*, on the clean faces of conductors", "what_changes": "the face", "about": "These values are gathered from the members' own records, and the series may have further members that aren't given here. A pair of members is compared in the methods that have both. The methods disagree on it if two put it in opposite orders, each by more than any stated margin, and it's otherwise too close to tell if one is within that margin. Signs are counted likewise. A percentage is null where the mean size is within the margin. Agreement between methods doesn't show that they're right.", "quantities": [{"quantity": "the reaction's energy, in eV", "methods_and_checks": ["Plane-wave PAW DFT. rev-vdW-DF2 made the structures and vibrations, from starts that learned potentials proposed, and r²SCAN+rVV10, optB88-vdW and RPBE are single points on those structures. optB88-vdW is close kin to rev-vdW-DF2, so their agreement shows little, and RPBE has no dispersion, so it binds large fragments too weakly. A star marks what is adsorbed. Each fragment is alone in its cell on a clean face, where a film that grows is crowded and rough. Energies are electronic, with no zero-point energy unless they say so. Against 9 binding energies of H, O and small molecules on Ru, Rh and Ir, derived from measurements, the mean absolute error was 0.33 eV (29% of the mean size) in rev-vdW-DF2, 0.49 (43%) in r²SCAN+rVV10, 0.33 (29%) in optB88-vdW and 0.29 (25%) in RPBE. In rev-vdW-DF2, all of them were too strong. RPBE's error is mostly that of NH₃ and two alkanes, which it binds too weakly or not at all. In rev-vdW-DF2, 7 differences between them of over 0.2 eV (0.61 on average) were 25% off, and 100% had the right sign. So rev-vdW-DF2 missed our pass mark (0.2 eV and 25%, with differences under 50% off and 85% right in sign). Trends between faces are barely tested. No measured case had a halogen, a precursor or a large ligand, or was on Mo or a compound."], "members": [{"member": "Ir(100)", "rev-vdW-DF2": -0.07, "r²SCAN+rVV10": -0.08, "optB88-vdW": -0.01, "RPBE": -0.14}, {"member": "Ir(211)", "rev-vdW-DF2": -0.12, "r²SCAN+rVV10": -0.15, "optB88-vdW": -0.06, "RPBE": -0.15}, {"member": "Rh(100)", "rev-vdW-DF2": 0.06, "r²SCAN+rVV10": 0.05, "optB88-vdW": 0.11, "RPBE": 0.04}], "agreement": {"margin": 0.05, "all methods but RPBE": {"on_each_member's_sign": {"agree": 1, "disagree": 0, "too_close_to_tell": 2}, "on_each_pair's_order": {"agree": 2, "disagree": 0, "too_close_to_tell": 1}}, "all methods": {"on_each_member's_sign": {"agree": 1, "disagree": 0, "too_close_to_tell": 2}, "on_each_pair's_order": {"agree": 2, "disagree": 0, "too_close_to_tell": 1}}, "r²SCAN+rVV10 against rev-vdW-DF2": {"on_each_member's_sign": {"agree": 2, "disagree": 0, "too_close_to_tell": 1}, "on_each_pair's_order": {"agree": 2, "disagree": 0, "too_close_to_tell": 1}, "mean_difference": -0.0167, "mean_absolute_difference_as_percent_of_the_mean_size": 20.0, "mean_absolute_difference_in_changes_between_members_as_percent_of_their_mean_size": 11.1}, "optB88-vdW against rev-vdW-DF2": {"on_each_member's_sign": {"agree": 2, "disagree": 0, "too_close_to_tell": 1}, "on_each_pair's_order": {"agree": 2, "disagree": 0, "too_close_to_tell": 1}, "mean_difference": 0.0567, "mean_absolute_difference_as_percent_of_the_mean_size": 68.0, "mean_absolute_difference_in_changes_between_members_as_percent_of_their_mean_size": 5.6}, "RPBE against rev-vdW-DF2": {"on_each_member's_sign": {"agree": 2, "disagree": 0, "too_close_to_tell": 1}, "on_each_pair's_order": {"agree": 2, "disagree": 0, "too_close_to_tell": 1}, "mean_difference": -0.04, "mean_absolute_difference_as_percent_of_the_mean_size": 48.0, "mean_absolute_difference_in_changes_between_members_as_percent_of_their_mean_size": 27.8}}}, {"quantity": "the barrier, as the rise from the reactants to the highest of them, the top and the products, in eV", "methods_and_checks": ["Plane-wave PAW DFT. rev-vdW-DF2 made the structures and vibrations, from starts that learned potentials proposed, and r²SCAN+rVV10, optB88-vdW and RPBE are single points on those structures. optB88-vdW is close kin to rev-vdW-DF2, so their agreement shows little, and RPBE has no dispersion, so it binds large fragments too weakly. A star marks what is adsorbed. Each fragment is alone in its cell on a clean face, where a film that grows is crowded and rough. Energies are electronic, with no zero-point energy unless they say so. Against 15 barriers of small molecules on Ru, Rh, Ir and NiAl, derived from measurements (three are those of functionals that match molecular beams, one of them RPBE), the mean absolute error was 0.41 eV (46% of the mean size) in rev-vdW-DF2, 0.50 (55%) in r²SCAN+rVV10, 0.35 (39%) in optB88-vdW and 0.16 (18%) in RPBE. On average rev-vdW-DF2 put the 7 from the gas 0.56 eV (77%) too low, the 5 splittings on the surface 0.29 eV (31%) too low and the 3 recombinations 0.28 eV (22%) too high. In rev-vdW-DF2, 29 differences between them of over 0.2 eV (0.87 on average) were 58% off, and 86% had the right sign. So rev-vdW-DF2 missed our pass mark (0.2 eV and 25%, with differences under 50% off and 85% right in sign). RPBE met it. Trends between faces are barely tested. No measured case had a halogen, a precursor or a large ligand, or was on Mo or a silicide."], "members": [{"member": "Ir(100)", "rev-vdW-DF2": 1.07, "r²SCAN+rVV10": 1.22, "optB88-vdW": 1.15, "RPBE": 1.09}, {"member": "Ir(211)", "rev-vdW-DF2": 1.58, "r²SCAN+rVV10": 1.69, "optB88-vdW": 1.66, "RPBE": 1.68}, {"member": "Rh(100)", "rev-vdW-DF2": 1.15, "r²SCAN+rVV10": 1.27, "optB88-vdW": 1.19, "RPBE": 1.15}], "agreement": {"margin": 0.05, "all methods but RPBE": {"on_each_member's_sign": {"agree": 3, "disagree": 0}, "on_each_pair's_order": {"agree": 2, "disagree": 0, "too_close_to_tell": 1}}, "all methods": {"on_each_member's_sign": {"agree": 3, "disagree": 0}, "on_each_pair's_order": {"agree": 2, "disagree": 0, "too_close_to_tell": 1}}, "r²SCAN+rVV10 against rev-vdW-DF2": {"on_each_member's_sign": {"agree": 3, "disagree": 0}, "on_each_pair's_order": {"agree": 2, "disagree": 0, "too_close_to_tell": 1}, "mean_difference": 0.127, "mean_absolute_difference_as_percent_of_the_mean_size": 10.0, "mean_absolute_difference_in_changes_between_members_as_percent_of_their_mean_size": 7.8}, "optB88-vdW against rev-vdW-DF2": {"on_each_member's_sign": {"agree": 3, "disagree": 0}, "on_each_pair's_order": {"agree": 2, "disagree": 0, "too_close_to_tell": 1}, "mean_difference": 0.0667, "mean_absolute_difference_as_percent_of_the_mean_size": 5.3, "mean_absolute_difference_in_changes_between_members_as_percent_of_their_mean_size": 7.8}, "RPBE against rev-vdW-DF2": {"on_each_member's_sign": {"agree": 3, "disagree": 0}, "on_each_pair's_order": {"agree": 3, "disagree": 0}, "mean_difference": 0.04, "mean_absolute_difference_as_percent_of_the_mean_size": 3.2, "mean_absolute_difference_in_changes_between_members_as_percent_of_their_mean_size": 19.6}}}]}